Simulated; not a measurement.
{"property": "migration barrier, by several methods", "host": "BN", "host_structure": "zinc-blende", "defect": "interstitial S", "charge": 0, "unpaired_electrons": 0, "definition": "The highest point of the lowest path that was found on which the guest can travel without end in at least one direction, counted from the defect's lowest form (a form is a relaxed local minimum), at a fixed charge and spin. As for diffusion in equilibrium, the path needn't pass through that form, though a guest that starts there has to get out of it first. The guest may take a host atom's site while that atom stays beside it (within 3.3 Å for the lowest form, unless the path has a lower one, and about 4.7 Å on the way, or 0.3 Å more in the larger cell). It leaves out the energy to form the defect, and any trapping at others. That path is r²SCAN's, for travel in all three dimensions. A rough first look in r²SCAN tried the charges +2, 0 and −2. This one was taken as the lowest of those over part of the gap. It needn't be the stable one at a given Fermi level.", "in_every_method": "The structures are r²SCAN's, in fixed supercells on the host's r²SCAN lattice, and the other methods' values are at those. A method shares the doubts of those that it builds on. There is no zero-point, thermal or spin–orbit term, and the two functionals have no added dispersion term. The values are for supercells with no spin polarisation, and a state with opposite moments on two parts of the defect can be lower.", "check_against_measurements": "Only the two functionals were set against measurements of anything like this defect. The search can miss a lower form or path, which no later method would mend, and a measured barrier can include trapping or be along a harder direction.", "methods": [{"method": "r²SCAN", "program": "dft", "how": "Plane-wave PAW DFT, on the host's r²SCAN lattice, with the supercell fixed and all atoms free. Forms were relaxed from many starts and joined by climbing-image elastic bands, in r²SCAN at 420 eV, in 128 sites with one mean-value k-point. The search then went on from its low forms and hops in 432 sites with the Γ point. In all it took 115 relaxations and 91 bands in r²SCAN. r²SCAN's barrier is from single points on the deciding structures, at 520 eV with one mean-value k-point. Those runs were made earlier, and aren't among the times below.", "known_error": "It missed 10 loosely measured barriers of interstitials, most in nitrides, by 0.43 eV on average (at worst 1.15 too low).", "barrier_eV": 4.78}, {"method": "HSE06", "program": "dft", "how": "r²SCAN's value, plus the change from r²SCAN to HSE06 in self-consistent single points, in 128 sites at 520 eV with one mean-value k-point.", "known_error": "With its own structures it did about as well as r²SCAN on those.", "barrier_eV": 4.88}, {"method": "RPA+ on r²SCAN's orbitals", "program": "dft", "how": "r²SCAN's value, plus the change from r²SCAN to exact exchange with random-phase correlation and a local short-range correction, evaluated once on r²SCAN's orbitals. That is for the whole cell of 128 sites at 500 eV, without the cores' correlation, at the one k-point (½, ½, 0).", "known_error": "It wasn't checked on this sort of defect, and was no nearer than r²SCAN to other guests' measured barriers. Another k-point moved its change by up to 0.24 eV in a test with a small gap, and by 0.03 or less in four others.", "barrier_eV": 4.74, "each_run_with_its_scf": ["15.1 minutes on 32 vCPUs, with 22 GiB", "15.6 minutes on 32 vCPUs, with 21 GiB"]}, {"method": "RPA+ on HSE06's orbitals", "program": "dft", "how": "HSE06's value, plus the change from HSE06 to exact exchange with random-phase correlation and a local short-range correction, evaluated once on HSE06's orbitals. That is for the whole cell of 128 sites at 500 eV, without the cores' correlation, at the one k-point (½, ½, 0).", "known_error": "It wasn't checked on this sort of defect, and was no nearer than r²SCAN to other guests' measured barriers. Other k-points moved its change by up to 0.05 eV in five hops in Si and Ge.", "barrier_eV": 4.78, "each_run_with_its_scf": ["16.1 minutes on 32 vCPUs, with 27 GiB", "17.4 minutes on 32 vCPUs, with 27 GiB"]}, {"method": "CCSD(T) embedded in RPA+", "program": "dft", "how": "The value in RPA+ on HSE06's orbitals, plus the change when coupled cluster with singles, doubles and perturbative triples replaces it for 30 electrons on and around 1 S, 3 N and 6 B, in the same cell and at the same k-point. It keeps about 8 to 11 virtual natural orbitals for each occupied one, with an MP2 correction for more. The rest of the crystal stays in RPA+.", "known_error": "It wasn't checked on this sort of defect, and was no nearer than r²SCAN to other guests' measured barriers. A larger region or more virtual orbitals moved it by up to 0.03 eV in five simple closed-shell hops.", "barrier_eV": 4.74, "each_run_with_its_scf_and_rpa": ["30.2 minutes on 32 vCPUs, with 27 GiB", "30.9 minutes on 32 vCPUs, with 27 GiB"]}], "warnings_in_those_runs": {"correlation_precision": "With these settings, the correlated method runs partly below double precision."}, "structures": {"about": "r²SCAN's places in the smaller cell, in Å, of the atoms near the change, at the minimum and then at the saddle, where like atoms are paired by nearness. The saddle needn't lie beside the minimum, so the arrows needn't show a single hop, and an atom's periodic image may be nearer to the guest than the place that is shown. A star marks CCSD(T)'s region.", "unit_cell_ang": [[3.61, 0.0, 0.0], [0.0, 3.61, 0.0], [0.0, 0.0, 3.61]], "supercell_ang": [[0.0, 7.219, 7.219], [7.219, 0.0, 7.219], [7.219, 7.219, 0.0]], "atoms": ["S* 0.00 0.00 0.00 → 0.79 0.04 -0.77", "N* -1.58 0.64 1.57 → -0.41 0.16 0.21", "N* -1.75 -0.64 1.76 → -1.81 0.00 1.79", "B* -0.90 -1.30 0.90 → -0.96 -0.93 0.91", "B* -2.62 1.12 0.75 → -2.65 0.92 0.83", "B* -0.75 1.12 2.61 → -0.82 0.91 2.61", "B* -0.94 1.05 -1.11 → -0.97 0.98 -0.95", "B* 1.09 -0.98 -1.09 → 1.14 -1.47 -1.13", "B* 1.11 1.05 0.94 → 1.07 1.00 0.84", "N* 1.93 0.00 -1.93 → 2.12 0.07 -2.06", "N -1.74 1.97 -0.19 → -1.79 1.89 -0.09", "N 0.19 1.97 1.74 → 0.10 1.85 1.72", "B 1.01 0.91 -2.82 → 1.02 0.94 -2.83", "B 2.82 0.91 -1.01 → 2.88 0.95 -1.03", "N 0.10 1.83 -1.92 → 0.07 1.92 -1.93", "N 1.92 1.83 -0.10 → 1.97 1.94 -0.09", "B -2.67 -1.09 2.67 → -2.64 -0.90 2.64", "N -3.55 1.89 1.70 → -3.53 1.82 1.72", "N -1.70 1.89 3.55 → -1.71 1.82 3.51", "N -1.74 -1.95 -0.16 → -1.73 -1.83 -0.10", "B -0.78 2.80 0.78 → -0.81 2.74 0.81", "N 1.92 -1.82 -0.10 → 1.99 -1.99 -0.10", "N 0.10 -1.82 -1.92 → 0.10 -1.98 -1.99", "N -1.74 0.02 -1.93 → -1.72 0.00 -1.90", "N 0.16 -1.95 1.73 → 0.09 -1.80 1.69", "B -2.62 2.75 2.62 → -2.61 2.73 2.61", "N -3.47 0.02 -0.08 → -3.51 0.01 -0.10", "N 0.07 0.02 3.47 → 0.10 0.01 3.50", "N 1.93 0.02 1.73 → 1.91 0.01 1.69", "B 2.81 -0.89 0.80 → 2.81 -0.91 0.78", "B -2.61 -0.91 -0.98 → -2.61 -0.90 -1.00", "B -0.80 -0.89 -2.81 → -0.78 -0.90 -2.79", "B 1.00 2.73 -1.01 → 1.00 2.78 -1.01", "N -3.48 -0.01 3.48 → -3.50 0.00 3.49", "B 0.98 -0.91 2.61 → 0.99 -0.89 2.59", "N 3.71 0.01 -0.11 → 3.71 0.00 -0.11", "N 0.10 0.01 -3.71 → 0.12 0.00 -3.69", "B -4.39 0.91 2.59 → -4.42 0.91 2.61", "B -2.59 0.91 4.39 → -2.60 0.91 4.40", "N -1.70 3.65 1.70 → -1.71 3.63 1.71", "B -0.81 -2.76 -1.03 → -0.82 -2.76 -1.00", "B 1.03 -2.76 0.81 → 1.00 -2.76 0.82", "B 2.83 -0.90 -2.83 → 2.87 -0.91 -2.85", "N -3.58 -1.90 1.72 → -3.52 -1.81 1.70", "N -1.72 -1.91 3.58 → -1.71 -1.80 3.51", "B -4.39 -0.90 0.82 → -4.41 -0.90 0.81"]}, "run_times": ["r²SCAN single point, in the DFT code, 2 runs (129 atoms): 8 to 10 s each on 16 vCPUs (AMD EPYC).", "HSE06 single point, in the DFT code, 2 runs (129 atoms): 30 to 34 s each on 16 vCPUs (AMD EPYC).", "RPA+ single point on r²SCAN's orbitals, in the DFT code, 2 runs (129 atoms): 910 to 939 s each on 32 vCPUs (AMD EPYC).", "RPA+ single point on HSE06's orbitals, in the DFT code, 2 runs (129 atoms): 971 to 1,049 s each on 32 vCPUs (AMD EPYC).", "CCSD(T) within RPA+ single point on HSE06's orbitals, in the DFT code, 2 runs (129 atoms): 1,811 to 1,852 s each on 32 vCPUs (AMD EPYC)."]}